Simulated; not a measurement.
{"formula": "MoCrFe", "space_group": "R-3m", "property": "a calculation that gave no result", "of": {"calculation": "magnetocrystalline anisotropy", "settings": {"functional": "r2SCAN", "self-consistent": false}}, "method": {"name": "magnetocrystalline anisotropy, for the crystal as relaxed in r²SCAN", "program": "dft"}, "notes": ["The remaining notes are on the crystal's structure and ground state.", "r²SCAN puts the magnetic metals Cr, Fe and Co too low in energy beside many of their compounds, so one that has been made can seem unstable, most of all where that element is among its competing phases.", "r²SCAN can give a metal moments that are too large, or that the real one lacks, and can choose the wrong order."], "structure": {"cell": {"a": 4.768, "c": 35.314}, "sites": [["Mo", "6c", 0, 0, 0.2366], ["Mo", "6c", 0, 0, 0.32], ["Mo", "6c", 0, 0, 0.4586], ["Cr", "3a", 0, 0, 0], ["Cr", "6c", 0, 0, 0.1101], ["Cr", "9d", 0.5, 0, 0.5], ["Fe", "18h", 0.163, 0.837, 0.611]], "relaxed_in": "r²SCAN", "starting_structure": "a calculated one from the Alexandria database"}, "ground_state": {"method": "r²SCAN", "program": "dft", "energy_above_hull_meV_per_atom": 230, "magnetic_order": "ferrimagnetic"}, "notes_on_the_results": {"notes": ["The anisotropy is not settled, since the spins' response to spin–orbit coupling comes out unstable. An unstable response may be the method's fault, or the calculated collinear order may be no minimum."]}, "run_times": {"this_calculation": ["r²SCAN single point with force-theorem magnetic anisotropy, stopped by an error, 3 runs (18 atoms, 200 k-points, spin-polarised): 56 s to 2.5 min each on 16 vCPUs, summing to 5.5 min."]}}